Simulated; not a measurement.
{"formula": "BaSi7N10", "space_group": "Pc", "property": "point defect", "of": {"defect": "N vacancy", "site": ["N", "2a", 0.2154, 0.159, 0.3417]}, "method": {"name": "r²SCAN supercell at one k-point, searched from several starting structures in PBEsol, corrected for its size, and set against HSE06's band edges", "program": "VASP 6.6.1, with our DFT code for the band edges and the permittivity, and pydefect 0.10.1 for the correction", "known_error": "Seven anion vacancies' levels were 0.6 eV from measured ones on average; formation energies were 0.5 eV off for Schottky and Frenkel pairs, nearly all in halides, and a like calculation of neutral oxygen vacancies was 0.8 eV off."}, "notes": ["The remaining notes are on the crystal's structure and ground state.", "The gap in r²SCAN is typically 20 to 30% too narrow, by our tests."], "caution": "Some of these results are doubtful; see the notes after them.", "structure": {"cell": {"a": 6.873, "b": 6.718, "c": 9.626, "beta": 106.22}, "sites": [["Ba", "2a", 0.0003, 0.0947, 0.0009], ["Si", "2a", 0.1103, 0.3759, 0.3648], ["Si", "2a", 0.2932, 0.3655, 0.6798], ["Si", "2a", 0.4202, 0.0269, 0.3442], ["Si", "2a", 0.476, 0.3713, 0.9851], ["Si", "2a", 0.603, 0.0276, 0.6563], ["Si", "2a", 0.6635, 0.3814, 0.2888], ["Si", "2a", 0.8508, 0.3939, 0.5996], ["N", "2a", 0.0718, 0.3885, 0.5407], ["N", "2a", 0.2154, 0.159, 0.3417], ["N", "2a", 0.2559, 0.4156, 0.8487], ["N", "2a", 0.3913, 0.1324, 0.6963], ["N", "2a", 0.4616, 0.4629, 0.1487], ["N", "2a", 0.5137, 0.1171, 0.0003], ["N", "2a", 0.6379, 0.1307, 0.307], ["N", "2a", 0.6744, 0.4996, 0.9486], ["N", "2a", 0.8009, 0.1678, 0.6546], ["N", "2a", 0.881, 0.4223, 0.2352]], "relaxed_in": "r²SCAN", "starting_structure": "a calculated one from the Materials Project"}, "values": {"host_band_gap_eV": 5.27, "stable_charges": [3, 2, 1, 0, -1, -2, -3], "further_charges_may_be_stable": true, "transition_levels": [{"charges": "+3/+2", "above_valence_band_eV": 0.51, "below_conduction_band_eV": 4.77}, {"charges": "+2/+1", "above_valence_band_eV": 0.52, "below_conduction_band_eV": 4.76}, {"charges": "+1/0", "above_valence_band_eV": 3.18, "below_conduction_band_eV": 2.1}, {"charges": "0/-1", "above_valence_band_eV": 3.84, "below_conduction_band_eV": 1.43}, {"charges": "-1/-2", "above_valence_band_eV": 4.85, "below_conduction_band_eV": 0.42}, {"charges": "-2/-3", "above_valence_band_eV": 4.88, "below_conduction_band_eV": 0.39}], "formation_energy_with_fermi_level_at_valence_band_top_eV": {"+3": -1.53, "+2": -1.02, "+1": -0.51, "0": 2.67, "-1": 6.51, "-2": 11.36, "-3": 16.25}, "formation_energy_with_fermi_level_in_mid_gap_eV": 2.13, "growth_for_these_energies": {"favours_the_defect": "most", "chemical_potentials_from_elements_at_0_K_eV": {"N": -2.09}, "in_equilibrium_with": ["solid Si₃N₄ from the Materials Project", "solid BaSi₆N₈ from the Materials Project"]}, "opposite_growth": {"chemical_potentials_from_elements_at_0_K_eV": {"N": -1.03}, "in_equilibrium_with": ["N₂ gas at 1000 K and 1 bar"], "adds_to_formation_energy_eV": 1.06}, "unpaired_electrons": {"+3": 0, "+2": 1, "+1": 0, "0": 1, "-1": 0, "-2": 1, "-3": 0}, "capture_of_a_carrier": {"charge_before": 0, "captures": "hole", "zero_phonon_line_eV": 3.18, "relaxation_energy_eV": 1.0, "mean_phonon_energy_meV": 71, "huang_rhys_factor": 14.0, "classical_barrier_to_nonradiative_capture_eV": 1.19, "emission_peak_if_radiative_eV": 2.18, "emission_width_at_300_K_eV": 0.67}}, "ground_state": {"method": "r²SCAN", "program": "our DFT code", "energy_above_hull_meV_per_atom": 0, "magnetic_order": "none"}, "notes_on_the_results": {"notes": ["Charges from +3 to −3 were calculated, in a supercell of 72 atoms whose images lie 9.6 Å apart. There, at one mean-value k-point, away from Γ, VASP relaxed 22 defect structures with PBEsol, and then, with r²SCAN, the best at each charge that the defect held. A relaxation stops, often at its first step in the second functional, once it is predicted to gain under 4 meV more in the first or 8 meV in the second, and that gain is counted. One that runs out of steps may have up to 50 meV left. The size correction (after Kumagai and Oba) uses a static permittivity of 10.6 to 13.8 by axis. Of three sites it is on the one that is lowest at a charge of +3, by 1.14 and 1.76 eV in PBEsol. Its other charges were started only there, and on another site its levels may differ. Of the ten sites that N has, only three were calculated.", "Aligned by the mean electrostatic potential, HSE06's valence-band top lies 0.64 eV below r²SCAN's, and its conduction-band bottom 0.17 eV above r²SCAN's, whose gap is 4.46 eV with the supercell's settings. Unless it is said below, a deep level stays put while those edges move, so its depth changes by that edge's shift.", "At a charge of +3, its 2 nearest Si (at first 1.66 Å away) move about 0.6 Å outwards. At a charge of +2, with one unpaired electron and 46% of the atoms' spin on one Si and one N, its 2 nearest Si (at first 1.66 Å away) move about 0.3 Å outwards. At a charge of +1, its 2 nearest Si (at first 1.66 Å away) move about 0.05 Å inwards. At a charge of 0, with one unpaired electron and 58% of the atoms' spin on two Si, its 2 nearest Si (at first 1.66 Å away) move about 0.05 Å inwards. At a charge of −1, its 2 nearest Si (at first 1.66 Å away) move by up to 0.1 Å outwards and 0.2 Å inwards.", "At a charge of 0 the defect can capture a hole from the valence-band top, which frees 3.18 eV. The atoms then move, by 3.1 amu^½ Å in mass-weighted distance, and give 1.00 eV to phonons, so the emission peaks at 2.18 eV. Of that relaxation, 0.30 eV is the correction for the cell's size, mostly for the ions' polarisation beyond it. The motion and its forces are only those within the cell. By the forces that set off that motion, the phonons' mean energy is 71 meV, and so the Huang–Rhys factor is 14. That makes the band 0.63 eV wide at half its height in the cold, and 0.67 eV at 300 K. The two states' parabolas cross 1.2 eV up, which is the classical barrier to capture without light. Any error in HSE06's gap passes into these energies. Stiff modes rule the phonons' mean energy, so the Huang–Rhys factor is a lower bound. The hole is taken from its band's edge, though by this method it first traps itself in this crystal, by 0.48 eV, which would lower the zero-phonon line by as much. In our tests in GaN, this method's emission peaks were 0.15 to 0.9 eV too low.", "A separate search, for the crystal's doping limits, found this defect lower, with a formation energy at the valence-band top of 6.32 eV at a charge of −1, 10.78 eV at −2 and 15.71 eV at −3, though perhaps on another site. So a stable charge or a level may be missing or wrong here.", "N₂ is taken as no richer than at 1000 K and 1 bar, and all else is at 0 K. With the Fermi level less than 0.51 eV above the valence-band top its energy is below zero, so it would form until it had pushed the Fermi level back.", "The size correction reaches 1.8 eV, so the energy at a charge of −3 is less sure. The level (+3/+2) lies inside r²SCAN's own valence band, and would leave the gap if it moved with that edge to HSE06's. The level (+2/+1) lies inside r²SCAN's own valence band, and would leave the gap if it moved with that edge to HSE06's. By this method, the last hole at a charge of +3 and +2 is bound hardly more deeply, if at all, than one that traps itself in the perfect crystal, which gains 0.48 eV with its self-interaction avoided. So it may belong or pass to the host, and those charges may not be stable. By this method, the last electron at a charge of −2 and −3 is bound hardly more deeply, if at all, than one that traps itself in the perfect crystal, which gains perhaps 0.46 eV with its self-interaction avoided. So it may belong or pass to the host, and those charges may not be stable. The charges +2 and −2 are stable by 0.02 eV at most, which is within this method's error, so they may not all be stable. Its structure at a charge of −2 and −3 isn't described here, and may differ by bonds that are broken or made. HSE06 often makes so wide a gap too narrow, by a few tenths of an eV or, in the widest, by over 2 eV, so levels may lie further from one edge or both than is given, and one just inside the true gap may be missed. The edges' error also passes into the formation energies of charged states, and of those with a shallow or localised carrier."]}, "run_times": {"this_property": ["Our DFT code, r²SCAN single point (36 atoms, 24 k-points): 26 s on 4 vCPUs (AMD EPYC).", "Our DFT code, HSE06 single point with band energies (36 atoms, 12 k-points, bands at 1 k-point): 98 s on 16 vCPUs (AMD EPYC).", "Our DFT code, r²SCAN single point with band energies (36 atoms, 48 k-points, bands at 4 k-points): 15 s on 16 vCPUs (AMD EPYC).", "Our DFT code, r²SCAN DFPT Γ-point phonons, permittivity and Born charges with their ground state (36 atoms, 24 k-points, further k-points of its own for the field's response): 1.8 min on 16 vCPUs (AMD EPYC).", "pydefect, finite-size charge corrections, 27 runs: 2 to 3 s each on 4 vCPUs (AMD EPYC), summing to 74 s.", "Its runs, timed or not, include those on the perfect crystal, and any on an element, but not those behind its hull of competing phases."]}}